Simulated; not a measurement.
{"formula": "Cr2ZrO8", "space_group": "P-3m1", "property": "spin–orbit splittings at the band edges", "method": {"name": "r²SCAN with spin–orbit coupling", "program": "dft", "known_error": "In our tests on 11 semiconductors with no atom heavier than tellurium, r²SCAN's split-off energies were typically 5% under the measured ones (in Carrier and Wei, arXiv:cond-mat/0403409), while its gaps are usually too narrow, and its spin splittings have had only one test against measurement (Sakano et al., arXiv:1205.3005)."}, "notes": ["The bands, and so the gap, were made self-consistent with spin–orbit coupling, with no atom moved.", "The crystal has an inversion, which with time reversal keeps every level twofold, so no band's spins are split.", "Coordinates of k are in the reciprocal axes of the conventional cell.", "The remaining notes are on the crystal's structure and ground state.", "The gap in r²SCAN+rVV10 is typically 20 to 30% too narrow, by our tests."], "values": {"r²SCAN_gap_without_the_coupling_eV": 2.3, "r²SCAN_gap_with_the_coupling_eV": 2.28, "valence_top_at": "near k = (0, 0.27, 0.16)", "conduction_bottom_at": "A", "valence_spin_splitting_meV": 0, "valence_spin_splitting_coefficient_α_eV_Å": 0, "conduction_spin_splitting_meV": 0, "conduction_spin_splitting_coefficient_α_eV_Å": 0}, "structure": {"cell": {"a": 5.708, "c": 5.334}, "sites": [["Cr", "2d", "1/3", "2/3", 0.3172], ["Zr", "1a", 0, 0, 0], ["O", "2d", "1/3", "2/3", 0.6112], ["O", "6i", 0.1739, 0.8261, 0.2183]], "relaxed_in": "r²SCAN+rVV10", "starting_structure": "a guess, made by putting other elements into another crystal's structure, and relaxing or resizing it with learned potentials"}, "ground_state": {"method": "r²SCAN+rVV10", "program": "dft", "energy_above_hull_meV_per_atom": 0, "magnetic_order": "none"}, "notes_on_the_results": {"notes": ["Without the coupling, neither edge is a threefold level that lies clear of the other bands, so no split-off energy is given."]}, "run_times": {"this_property": ["r²SCAN single point, 2 runs (11 atoms): 5 s (80 k-points) and 6 s (336 k-points) on 4 vCPUs (AMD EPYC).", "r²SCAN single point with band energies, 3 runs (11 atoms, 80 k-points): from 5 s (bands at 14 k-points) to 9 s (bands at 76 k-points) on 4 vCPUs (AMD EPYC), summing to 19 s.", "r²SCAN+SOC single point with band energies (11 atoms, 80 k-points, with a search for the band edges over many further k-points): 7 s on 16 vCPUs (AMD EPYC).", "Together these used 3.9 vCPU-minutes."]}}